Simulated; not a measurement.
{"formula": "La2NiO4", "space_group": "I4/mmm", "property": "Raman spectrum", "method": {"name": "harmonic modes at Γ, from force constants by displacements in r²SCAN+U, and Raman tensors by perturbation theory in PBEsol, with Placzek's formula for a powder's areas at 532 nm and 300 K, off resonance", "program": "The DFT code, with our own scripts for the modes, their symmetries and their areas", "known_error": "In our tests on 11 magnets with a gap, ten of them with a U, half of 62 measured Raman lines were met within 1.2%, and nine in ten within 3.8%."}, "notes": ["Strongest means of largest area. Widths aren't calculated, and a narrow line may stand taller.", "At third order the DFT code takes a magnet only in a GGA without a U, whose gap is usually far too narrow, and the response may then be several times too large. So the lines' areas, the permittivity and any longitudinal frequency are unsettled, and nothing that rests on them counts as a value.", "Only a few kinds of bond are examined in naming a mode's motion, so it may also stretch others.", "The magnetic order has less symmetry than the atoms, and the modes are averaged over its domains, so any splitting that it causes is left out.", "Scattering by magnons is left out.", "Wavevectors q are in the reciprocal axes of the conventional cell.", "The remaining notes are on the crystal's structure and ground state.", "A measured crystal that otherwise matches it is reported with a distortion to a lower symmetry, which the calculated one lacks.", "A real form can lie above another if it is made at high pressure or temperature. DFT can also misrank two forms, as r²SCAN puts rutile above anatase, and hcp Co above bcc.", "In our tests on oxides of divalent Mn or Ni, the gap in r²SCAN with a U was mostly too narrow, by up to 1.8 eV.", "r²SCAN+U can choose the wrong magnetic order, or give one to a crystal that really has none."], "caution": "Some of these results are doubtful; see the notes after them.", "values": {"lines_allowed_by_symmetry": 4, "strongest_line_cm-1": null, "strongest_line_percent_of_area": null, "strongest_line_efficiency_1e-9_per_cm_per_sr": null, "total_efficiency_1e-9_per_cm_per_sr": null, "lines": [{"frequency_cm-1": 69, "symmetry": "Eg", "area_percent_of_strongest": null, "kinetic_energy_and_motion": "La 93%"}, {"frequency_cm-1": 226, "symmetry": "Eg", "area_percent_of_strongest": null, "kinetic_energy_and_motion": "O 93%"}, {"frequency_cm-1": 235, "symmetry": "A1g", "area_percent_of_strongest": null, "kinetic_energy_and_motion": "La 100%"}, {"frequency_cm-1": 434, "symmetry": "A1g", "area_percent_of_strongest": null, "kinetic_energy_and_motion": "O 100%; stretches Ni–O"}], "optical_modes_by_where_symmetry_allows_them": {"Raman": "2A1g + 2Eg", "infrared": "3A2u + 4Eu", "neither Raman nor infrared": "B2u"}, "mean_electronic_permittivity_in_PBEsol": null}, "structure": {"cell": {"a": 3.887, "c": 12.508}, "sites": [["La", "4e", 0, 0, 0.3637], ["Ni", "2a", 0, 0, 0], ["O", "4c", 0, 0.5, 0], ["O", "4e", 0, 0, 0.1775]], "relaxed_in": "r²SCAN+U (U = 2.4 eV on Ni)", "starting_structure": "a calculated one from the Materials Project"}, "ground_state": {"method": "r²SCAN+U", "program": "dft", "energy_above_hull_meV_per_atom": 16, "magnetic_order": "antiferromagnetic"}, "notes_on_the_results": {"notes": ["By the unsettled areas, the line of largest area, at 434 cm⁻¹ and of symmetry A1g, has an efficiency of 18363 × 10⁻⁹ per cm and steradian, and 75% of the area of all the lines. Together, they have 24365 × 10⁻⁹ per cm and steradian.", "In the vibration at 434 cm⁻¹, with the largest move of an atom taken as 0.1 Å, the first-order changes of length include 0.00 to +0.10 Å for Ni–O (1.94 to 2.22 Å long, and changing most at 2.22) and −0.10 to 0.00 Å for La–O (2.33 to 2.59 Å long, and changing most at 2.33).", "For the three strongest lines by the unsettled areas, the sites with at least 15% of the kinetic energy are: O2 (100%) in the A1g line at 434 cm⁻¹; La (100%) in the A1g line at 235 cm⁻¹; La (93%) in the Eg line at 69 cm⁻¹. An element's sites are numbered in the structure's order.", "The Raman tensors hadn't quite settled with the k-points and the real-space grids. The DFT code bounds their error by 23% of the largest entry, and a strength goes as their square.", "With a least direct gap of only 0.50 eV in PBEsol, the Raman strengths are rough, and in our test a gap of 1.2 eV gave ZnO the wrong strongest line. They grow fast as a gap narrows, so any error in the gap shows in them, and a laser of 2.33 eV that is near the real gap, or above it, gives other strengths, by resonance.", "Its harmonic spectrum, by frozen waves, has a mode of 100i cm⁻¹ at q = (1/2, 1/2, 0), so the crystal may distort at 0 K, and all of this is for the undistorted structure.", "The remaining notes are on the crystal's structure and ground state.", "Another structure of this formula, a measured one (COD 1006044) in space group Cmce, lies 6 meV per atom below the crystal."]}, "run_times": {"this_property": ["r²SCAN+U finite-difference Γ-point phonons with their ground state (14 atoms, 96 k-points, spin-polarised): 10 min on 16 vCPUs (AMD EPYC).", "PBEsol single point, 3 runs (14 atoms, spin-polarised): from 12 s (75 k-points) to 20 s (200 k-points) on 4 vCPUs (AMD EPYC), summing to 45 s.", "PBEsol DFPT Raman tensors and χ⁽²⁾ with their ground state (14 atoms, 5×5×5 k-mesh, 1,200-point k-mesh for the field's response in a reduced basis, spin-polarised): 2.1 h on 32 vCPUs (AMD EPYC).", "PBEsol single point with band energies (14 atoms, 200 k-points, bands at 134 k-points, spin-polarised): 15 s on 16 vCPUs (AMD EPYC).", "PBEsol single point with band energies, 2 runs (14 atoms, 200 k-points, spin-polarised): 26 s (bands at 8 k-points) and 28 s (bands at 22 k-points) on 4 vCPUs (AMD EPYC).", "Together these used 71 vCPU-hours."]}}